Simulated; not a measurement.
{"formula": "Co3V2O8", "space_group": "Cmc2_1", "property": "relaxed structure and formation energy", "method": {"name": "r²SCAN+U (U = 2.3 eV on Co and 1 eV on V)", "program": "dft", "known_error": "On oxides and halides with a U in our tests, it missed measured formation enthalpies by 0.03 eV per atom and volumes by 1% on average. Its competing phases and elements may have used any of our builds. Put on one zero, their energies agreed within 0.13 meV per atom in nine of ten, but about one magnetic run in fifty ended in another state."}, "notes": ["A learned potential took the relaxation's first steps, and DFT finished it. No distortion of lower symmetry was looked for, except any that an order of spins or orbitals brings, so the crystal may be unstable against one.", "The hull is built from a list of measured and predicted phases of these elements, in the same method. Most of those were relaxed by a learned potential and then loosely by DFT, which in a few left the potential's cell as it was.", "The energies of the metals with a U, and of O₂, F₂ and Cl₂, each have a shift that is fitted to measured formation enthalpies.", "A label such as Co1 counts that element's sites, in the structure's order.", "The crystal's structure is within 0.1 Å of space group Cmce.", "The formation energy is relative to Co's fitted energy, V's fitted energy and O₂'s fitted energy.", "Our list of phases has no other structure of this formula, so none was compared.", "In our tests on oxides, the gap in r²SCAN with a U missed measured ones by 0.5 eV on average, and was about as often too wide as too narrow.", "r²SCAN+U can choose the wrong magnetic order, or give one to a crystal that really has none.", "With a U, an order of the d orbitals can distort a crystal far more than it really does."], "caution": "Some of these results are doubtful; see the notes after them.", "values": {"formation_energy_eV_per_atom": -1.917, "energy_above_hull_meV_per_atom": 0, "band_gap_eV": 2.43, "gap_is_direct": false, "least_direct_gap_eV": 2.51, "density_g_per_cm3": 4.69, "volume_Å3_per_atom": 11.06, "magnetic_order": "ferromagnetic", "kind_of_order_is_decided_in_this_method": true, "net_moment_μB_per_formula_unit": 9.0, "dimensions_of_bonding": 3, "is_polar": false, "nearest_neighbours_Å": {"V–O": 1.7, "Co–O": 2.03}, "neighbours": {"Co1 and Co2": "6 O at 2.03 to 2.16 Å [CoO₆ octahedron, angles 80 to 101°]", "V1 and V2": "4 O at 1.70 to 1.79 Å [VO₄ tetrahedron]", "O1, O4, O5 and O6": "1 V at 1.70 to 1.72 Å and 2 Co at 2.03 to 2.12 Å", "O2 and O3": "1 V at 1.79 Å and 3 Co at 2.05 to 2.16 Å"}, "shortest_distances_of_other_pairs_Å": {"Co–Co": 2.99, "Co–V": 3.36, "V–V": 3.44}, "lowest_mixture_of_other_formulas": [{"formula": "Co2V2O7", "space_group": "P2_1/c", "share_of_atoms": 0.846, "formation_energy_eV_per_atom": -2.01, "structure_is_from": "the Materials Project"}, {"formula": "CoO", "space_group": "P6_3mc", "share_of_atoms": 0.154, "formation_energy_eV_per_atom": -1.233, "structure_is_from": "the Materials Project"}], "energy_above_that_mixture_meV_per_atom": -27}, "measured": ["Measured at an unlisted temperature, in space group Cmce: a = 6.030 Å, b = 11.486 Å and c = 8.312 Å (Sauerbrei et al., Acta Crystallographica B 29, 2304, 1973; COD 2107151). The relaxed volume is 0.1% smaller. The relaxed crystal is less symmetric than the measured one: its cell's shape differs by strains of up to 0.3%, and its atoms are displaced by up to 0.04 Å.", "The measured Néel temperature is 11 K, with a further, ferromagnetic transition at about 6 K, by heat capacity, on a polycrystal (Rogado et al., arXiv:cond-mat/0211572, 2002).", "The measured bulk modulus is 122 GPa, with its pressure derivative fixed at 4, by high-pressure x-ray diffraction, on a powder (Sánchez-Martín et al., The Journal of Physical Chemistry C, 2023).", "Measured on Co3(VO4)2 (Cmce): density 4500 kg/m³, or 4.5 g/cm³.", "Measured on Co3V2O8 (orthorhombic, Cmce): density 4.7 g/cm³.", "Measured on V2Co3O8 (Cmce): volume 11.07 Å³/atom (diffraction)."], "structure": {"cell": {"a": 6.023, "b": 11.518, "c": 8.294}, "sites": [["Co", "4a", 0, 0.2482, 0], ["Co", "8b", 0.2496, 0.3834, 0.2484], ["V", "4a", 0, 0.1273, 0.3815], ["V", "4a", 0, 0.3725, 0.6189], ["O", "4a", 0, 0.0003, 0.7745], ["O", "4a", 0, 0.2484, 0.247], ["O", "4a", 0, 0.2502, 0.7521], ["O", "4a", 0, 0.4983, 0.7294], ["O", "8b", 0.23, 0.3687, 0.4995], ["O", "8b", 0.2305, 0.1333, 0.5004]], "relaxed_in": "r²SCAN+U (U = 2.3 eV on Co and 1 eV on V)", "before_relaxation": {"source": "a measured one from the Crystallography Open Database", "space_group": "Cmce", "cell": {"a": 6.03, "b": 11.486, "c": 8.312}, "sites": [["Co", "4a", 0, 0, 0], ["Co", "8e", 0.25, 0.1329, 0.25], ["V", "8f", 0, 0.1227, 0.6204], ["O", "8f", 0, 0.001, 0.2447], ["O", "8f", 0, 0.2497, 0.729], ["O", "16g", 0.2297, 0.1185, 0.5017]]}}, "notes_on_the_results": {"notes": ["The crystal's relaxation began in space group Cmce with 26 atoms in the primitive cell, and didn't keep that symmetry.", "Through its 6 O, each Co shares edges with 4 Co, and corners with 6 V. Through its 4 O, each V shares corners with 9 Co.", "The CoO in the mixture lies 4 meV per atom below its usual form, which is in space group Fm-3m (COD 1533087).", "Occupations of the d shells' natural orbitals, out of 1 for each spin, with U = 2.3 eV on Co and 1 eV on V: Co1, majority 1.00 × 2, 0.99, 0.98 × 2 and minority 0.99 × 2, 0.13, 0.11, 0.04; Co2, majority 1.00 × 2, 0.99 × 2, 0.98 and minority 0.99, 0.98, 0.12 × 2, 0.04; V2, majority 0.36 × 2, 0.34, 0.31 × 2 and minority 0.34, 0.33, 0.32, 0.27 × 2; V1, majority 0.36 × 2, 0.34, 0.31 × 2 and minority 0.34, 0.33, 0.31, 0.27 × 2.", "The electrons with a U may settle in several states, and this is the lowest that a search found in this cell. The orbitals with a U have less symmetry than the starting structure, and the atoms were free to follow.", "The band gap runs from the top of the valence bands at the zone-boundary point k = (0, 1, 0) in the majority spin to the bottom of the conduction bands at Γ in the other. The least direct gap within one spin lies at the zone-boundary point k = (0, 1, 0). Here k is in the reciprocal axes of the conventional cell."]}, "run_times": {"relaxation_and_ground_state": ["The learned potential PET-OMat, first guess at the structure, which DFT may not use (26 atoms): 10 s on 4 vCPUs (AMD EPYC).", "r²SCAN+U single point, 12 runs (26 atoms): from 18 s (45 k-points, light settings) to 94 s (45 k-points, spin-polarised) on 4 vCPUs (AMD EPYC), summing to 8.6 min.", "r²SCAN+U single point, 20 runs (spin-polarised): from 14 s (26 atoms, 45 k-points, light settings) to 83 s (52 atoms, 90 k-points) on 16 vCPUs (AMD EPYC), summing to 7.7 min.", "r²SCAN+U search for the lowest filling of the orbitals, 3 runs (26 atoms, 12 k-points, spin-polarised, light settings): 42 s to 6.9 min each on 4 vCPUs (AMD EPYC), summing to 13 min.", "r²SCAN+U relaxation, 6 runs (26 atoms, spin-polarised): from 18 s (45 k-points, 2 steps) to 2.4 min (180 k-points, 4 steps) on 16 vCPUs (AMD EPYC), summing to 5.7 min.", "r²SCAN+U single point with band energies, 2 runs (26 atoms, 180 k-points, spin-polarised): 43 s (bands at 16 k-points) and 53 s (bands at 47 k-points) on 16 vCPUs (AMD EPYC).", "Together these used 5.5 vCPU-hours."]}}